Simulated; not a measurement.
{"formula": "In2GeS4", "space_group": "C2/m", "property": "Bader charges", "method": {"name": "r²SCAN, with Bader's analysis of the density", "program": "our DFT code", "known_error": "In our tests on over 100 crystals, our DFT code's and VASP's mean charges of an element differed by 0.01 e in the median, and by about 0.3 e at most, in perchlorates, where our DFT code's match a calculation with all the electrons."}, "notes": ["A Bader charge is not an oxidation state: in a salt it's usually smaller, and in an alloy it also counts how the atoms share the space.", "Our own script averages the atoms' charges, and gives any maximum of the density on a bond between two like atoms of a non-metal or metalloid to those atoms."], "caution": "The crystal's structure or ground state is in some doubt; see the notes after the results.", "values": {"mean_charges_e": {"In": 1.42, "Ge": 0.96, "S": -0.95}, "mean_basin_volumes_Å3": {"In": 15.5, "Ge": 16.9, "S": 27.1}}, "structure": {"cell": {"a": 13.735, "b": 3.85, "c": 6.51, "beta": 114.57}, "sites": [["In", "4i", 0.2741, 0, 0.2865], ["Ge", "2a", 0, 0, 0], ["S", "4i", 0.1263, 0, 0.4474], ["S", "4i", 0.3612, 0, 0.007]], "relaxed_in": "r²SCAN", "starting_structure": "a calculated one from the Alexandria database"}, "ground_state": {"method": "r²SCAN", "program": "our DFT code", "energy_above_hull_meV_per_atom": 80, "magnetic_order": "none"}, "notes_on_the_results": {"notes": ["The remaining notes are on the crystal's structure and ground state.", "Another structure of this formula, one built by analogy with a form of PbIn₂S₄, in space group Pnma, lies 38 meV per atom below the crystal.", "At its size, the gap in r²SCAN is typically 20 to 40% too narrow, by our tests, and can be under half the real one."]}, "run_times": {"this_property": ["Our DFT code, r²SCAN single point with Bader charges (7 atoms, 240 k-points): 12 s on 4 vCPUs (AMD EPYC)."]}}